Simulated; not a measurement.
{"formula": "Ca4ScGa5", "space_group": "P4/mmm", "property": "electric field gradients and quadrupole couplings", "method": {"name": "r²SCAN", "program": "dft", "known_error": "In our tests on 74 crystals, 83 quadrupole couplings of various elements lay typically 10% from the measured ones, and within 25% four times in five, though small ones can be far off."}, "caution": "Some of these results are doubtful; see the notes after them.", "values": {"sites": null}, "structure": {"cell": {"a": 3.569, "c": 18.065}, "sites": [["Ca", "2g", 0, 0, 0.1892], ["Ca", "2g", 0, 0, 0.3974], ["Sc", "1a", 0, 0, 0], ["Ga", "1d", 0.5, 0.5, 0.5], ["Ga", "2h", 0.5, 0.5, 0.0798], ["Ga", "2h", 0.5, 0.5, 0.2945]], "relaxed_in": "r²SCAN", "starting_structure": "a calculated one from the Alexandria database"}, "ground_state": {"method": "r²SCAN", "program": "dft", "energy_above_hull_meV_per_atom": 55, "magnetic_order": "none"}, "notes_on_the_results": {"notes": ["The gradients are for atoms at rest. Vzz is the tensor's principal value of largest size, in 10²¹ V/m², and η its asymmetry. C_Q is the size of eQVzz/h, for ⁶⁹Ga, which has spin 3/2 and Q = +171 mb (Stone, IAEA, INDC(NDS)-0833, 2021). A site's number counts its element's sites in the structure's order. None is given as a value, since a gradient at Ga didn't settle.", "The gradient at Ga1 didn't settle, since its Vzz of about +0.82 changes by 0.22 on a coarser mesh of k-points.", "At Ga2, Vzz = +0.81 along c (towards a neighbouring Ga) and η = 0, so ⁶⁹Ga has C_Q = 3.34 MHz and its NQR line at 1.67 MHz.", "At Ga3, Vzz = −2.18 along c and η = 0, so ⁶⁹Ga has C_Q = 9.03 MHz and its NQR line at 4.51 MHz.", "By Löwdin's projections, Ga2's p orbital along the axis of Vzz holds 0.78 electrons, and the two across it 0.82 each on average; Ga3's p orbital along the axis of Vzz holds 0.84 electrons, and the two across it 0.75 each on average. These counts move charge from anions to cations, so they compare only between sites with like neighbours, and to about 0.03 electron. In our tests an imbalance of under 0.2 electron followed the gradient poorly.", "Vzz at other sites: Ca1 −0.72, Ca2 −0.04, Sc +2.66.", "At another element's site that isn't called unsure, a coarser mesh of k-points may change the gradient by up to a quarter, or by 0.04 × 10²¹ V/m² where it is small."]}, "run_times": {"this_property": ["r²SCAN single point with electric field gradients (10 atoms, 1,734 k-points): 15 s on 16 vCPUs (AMD EPYC).", "r²SCAN single point with electric field gradients (10 atoms, 800 k-points): 51 s on 4 vCPUs (Intel Xeon).", "r²SCAN single point (10 atoms, 392 k-points): 31 s on 4 vCPUs (AMD EPYC).", "Together these used 9.5 vCPU-minutes."]}}